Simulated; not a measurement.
{"formula": "CoGeAsO6", "space_group": "C2/c", "property": "orbital make-up of the electronic states", "method": {"name": "r²SCAN+U (U = 2.3 eV on Co), with Löwdin's projections of the states", "program": "our DFT code", "known_error": "In our tests on eleven compounds of Cr to Ni, VASP's U, which acts on other orbitals than our DFT code's, gave the d states 1 to 9 points more of the valence edge, in one made the lowest empty state another band's, and moved the d states' centre up by up to 0.4 eV and the anion's p down by up to 0.6 in the five where those were compared, while another choice of orbitals often changes a share by 10 to 60% of itself."}, "notes": ["Our DFT code projects the states on free atoms' orbitals, made orthogonal by Löwdin's method, and our own script averages over energy, so counts and shares are approximate.", "A shell's centre is the mean energy of the middle 80% of its filled states, over all its element's atoms, and its marks are the means around their 10% and 90% points. Its count includes its share of the bonds, so a formally empty shell has one too.", "What a shell has below the lowest energy that is counted, as in the 2s bands of N, O and F, is left out, so its count can be short.", "Energies are from the valence-band top, and states are counted down to −12 eV, or −17 for Ge 4s and As 4s. A shell may have gaps between its marks, so its centre is a mean and needn't be a level. Weight in a distant band can pull a mark far out, and the centre too.", "The U lowers the filled states of the shell that it acts on and raises the empty ones, so these figures depend on its size.", "The shares of the highest filled and the lowest empty state are means over any states that are degenerate with them. Those within 0.3 eV can differ, since a flatter band nearby can outweigh that state.", "The rest of the states lies in shells that aren't named, such as most elements' outer s, or in no orbital, as between the atoms. Most metals' empty p shells aren't projected on, so their neighbours' counts and shares take in part of that weight.", "The remaining notes are on the crystal's structure and ground state.", "The crystal's structure is within 0.1 Å of space group P-31c.", "In our tests on oxides, the gap in r²SCAN with a U missed measured ones by 0.5 eV on average, and was about as often too wide as too narrow.", "r²SCAN+U can choose the wrong magnetic order, or give one to a crystal that really has none.", "With a U, an order of the d orbitals can distort a crystal far more than it really does."], "caution": "The crystal's structure or ground state is in some doubt; see the notes after the results.", "values": {"filled_shells": {"Co 3d": {"electrons_per_atom": 6.8, "centre_eV": -4.9, "lower_mark_eV": -7.2, "upper_mark_eV": -1.5}, "Ge 4s": {"electrons_per_atom": 0.6, "centre_eV": -7.86, "lower_mark_eV": -10.0, "upper_mark_eV": -5.5}, "Ge 4p": {"electrons_per_atom": 0.9, "centre_eV": -4.84, "lower_mark_eV": -6.8, "upper_mark_eV": -2.6}, "As 4s": {"electrons_per_atom": 0.7, "centre_eV": -9.74, "lower_mark_eV": -10.3, "upper_mark_eV": -7.2}, "As 4p": {"electrons_per_atom": 1.1, "centre_eV": -5.63, "lower_mark_eV": -7.0, "upper_mark_eV": -3.3}, "O 2p": {"electrons_per_atom": 5.0, "centre_eV": -3.02, "lower_mark_eV": -7.0, "upper_mark_eV": -0.6}}, "shares_within_0.3_eV_of_the_valence_band_top_percent": {"O 2p": 94, "Co 3d": 4, "the rest": 1}, "shares_within_0.3_eV_of_the_conduction_band_bottom_percent": {"Co 3d": 75, "O 2p": 23, "the rest": 1}, "shares_of_the_highest_filled_state_percent": {"O 2p": 91, "Co 3d": 7, "the rest": 1}, "shares_of_the_lowest_empty_state_percent": {"Co 3d": 74, "O 2p": 23, "As 4s": 1, "the rest": 2}}, "structure": {"cell": {"a": 4.775, "b": 8.328, "c": 8.666, "beta": 90.14}, "sites": [["Co", "4a", 0, 0, 0], ["Ge", "4e", 0, 0.3333, 0.25], ["As", "4e", 0, 0.6663, 0.25], ["O", "8f", 0.15, 0.4964, 0.8666], ["O", "8f", 0.1691, 0.1776, 0.8664], ["O", "8f", 0.1823, 0.1736, 0.3661]], "relaxed_in": "r²SCAN+U (U = 2.3 eV on Co)", "starting_structure": "a calculated one from the Alexandria database"}, "ground_state": {"method": "r²SCAN+U", "program": "our DFT code", "energy_above_hull_meV_per_atom": 79, "magnetic_order": "antiferromagnetic", "kind_of_order_is_decided_in_this_method": false}, "notes_on_the_results": {"notes": ["The remaining notes are on the crystal's structure and ground state.", "The crystal's relaxation began in space group P-31c with 18 atoms in the primitive cell, and didn't keep that symmetry.", "Another structure of this formula, one from our own calculations in space group P4_2nm, lies 65 meV per atom below the crystal.", "The electrons with a U may settle in several states, and this is the lowest that a search found in this cell."]}, "run_times": {"this_property": ["Our DFT code, r²SCAN+U single point with density of states (18 atoms, 196 k-points, 1,372-point k-mesh for the density of states, spin-polarised): 2.9 min on 16 vCPUs (AMD EPYC)."]}}